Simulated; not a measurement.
{"formula": "Ca3Al2P4", "space_group": "C2/c", "property": "point defect", "of": {"defect": "P vacancy", "site": ["P", "8f", 0.1558, 0.0859, 0.9359]}, "method": {"name": "DD-RSH-CAM supercell at one k-point, with the atoms held where r²SCAN left them after a search in PBEsol, and corrected for its size", "program": "VASP 6.6.1, with our DFT code for the band gap and the permittivities, and pydefect 0.10.1 for the correction", "known_error": "Seven anion vacancies' levels were 0.2 eV from measured ones on average."}, "notes": ["The remaining notes are on the crystal's structure and ground state.", "The gap in r²SCAN is typically 20 to 30% too narrow, by our tests."], "caution": "Some of these results are doubtful; see the notes after them.", "structure": {"cell": {"a": 12.631, "b": 9.821, "c": 6.46, "beta": 90.39}, "sites": [["Ca", "4e", 0, 0.0986, 0.25], ["Ca", "8f", 0.1206, 0.3708, 0.972], ["Al", "8f", 0.2037, 0.124, 0.5892], ["P", "8f", 0.1136, 0.3281, 0.4765], ["P", "8f", 0.1558, 0.0859, 0.9359]], "relaxed_in": "r²SCAN", "starting_structure": "a calculated one from the Materials Project"}, "values": {"host_band_gap_eV": 2.12, "stable_charges": [3, 2, 1, 0, -1], "transition_levels": [{"charges": "+3/+2", "above_valence_band_eV": 0.17, "below_conduction_band_eV": 1.95}, {"charges": "+2/+1", "above_valence_band_eV": 0.24, "below_conduction_band_eV": 1.88}, {"charges": "+1/0", "above_valence_band_eV": 1.54, "below_conduction_band_eV": 0.58}, {"charges": "0/-1", "above_valence_band_eV": 1.77, "below_conduction_band_eV": 0.35}]}, "ground_state": {"method": "r²SCAN", "program": "our DFT code", "energy_above_hull_meV_per_atom": 0, "magnetic_order": "none"}, "notes_on_the_results": {"notes": ["Charges from +3 to −3 were calculated, in a supercell of 54 atoms whose images lie 9.8 Å apart. There, at one mean-value k-point, away from Γ, VASP relaxed 19 defect structures with PBEsol, and then, with r²SCAN, the best at each charge that the defect held. A relaxation stops, often at its first step in the second functional, once it is predicted to gain under 4 meV more in the first or 8 meV in the second, and that gain is counted. One that runs out of steps may have up to 50 meV left. The size correction (after Kumagai and Oba) uses a static permittivity of 14 to 22 by axis. Of two sites it is on the one that is lowest at a charge of +3, by 0.33 eV in PBEsol. Its other charges were started only there, and on another site its levels may differ.", "VASP then ran DD-RSH-CAM on seven of the defect's structures and on the perfect cell, with the atoms held. Those are the states that were stable in r²SCAN or might become so, and the hybrid hasn't tested any other charge. The valence-band top is the perfect cell's highest level, moved by r²SCAN's step from its k-point to the true top, and the gap of 2.1 eV is DD-RSH-CAM's by our DFT code. DD-RSH-CAM's share of exact exchange falls from 100% at short range to 13% at long range, which is the inverse of the crystal's electronic permittivity, and is half way between at 0.4 Å.", "As the Fermi level rises through the gap, the defect's charge goes from +3 to +2, then +1, then 0, then −1. (+3/+2) lies 0.17 eV above the valence-band top and 1.95 eV below the conduction-band bottom. (+2/+1) lies 0.24 eV above the valence-band top and 1.88 eV below the conduction-band bottom. (+1/0) lies 1.54 eV above the valence-band top and 0.58 eV below the conduction-band bottom. (0/−1) lies 1.77 eV above the valence-band top and 0.35 eV below the conduction-band bottom.", "Counting from the valence-band top, the study from r²SCAN's energies, in HSE06's gap of 1.9 eV, has (+3/+2) at 0.04 eV; (+2/+1) at 0.18 eV; (+1/0) at 1.40 eV; (0/−1) at 1.70 eV. That puts (+3/+2) 1.88 eV, (+2/+1) 1.75 eV, (+1/0) 0.53 eV and (0/−1) 0.23 eV below HSE06's conduction-band bottom.", "At a charge of +3, its 2 nearest Al (at first 2.36 Å away) move about 0.5 Å outwards, and its 2 nearest Ca (at first 2.84 Å away) move about 0.1 Å outwards. At a charge of +2, with one unpaired electron and 45% of the atoms' spin on one Al and three P, its 2 nearest Al (at first 2.36 Å away) move about 0.15 Å outwards, and its 2 nearest Ca (at first 2.84 Å away) move about 0.05 Å outwards. At a charge of +1, its 2 nearest Al (at first 2.36 Å away) move about 0.25 Å inwards, and its 2 nearest Ca (at first 2.84 Å away) move about 0.05 Å outwards. At a charge of 0, with one unpaired electron and 44% of the atoms' spin on two Al, its 2 nearest Al (at first 2.36 Å away) move about 0.2 Å inwards, and its 2 nearest Ca (at first 2.84 Å away) move by under 0.05 Å on average. At a charge of −1, its 2 nearest Al (at first 2.36 Å away) move about 0.15 Å inwards, and its 2 nearest Ca (at first 2.84 Å away) move about 0.05 Å inwards.", "That near the valence-band top, and at so high a charge, (+3/+2) and (+2/+1) may not lie in the gap at all, given the error of the correction for the cell's size.", "The charges +2 and 0 are stable by 0.11 eV at most, which is within this method's error, so they may not all be stable."]}, "run_times": {"this_property": ["Our DFT code, r²SCAN DFPT permittivity and Born charges with their ground state (18 atoms, 48 k-points, further k-points of its own for the field's response): 70 s on 16 vCPUs (AMD EPYC).", "Our DFT code, RPA@r²SCAN dielectric matrix at one q-point with its ground state (18 atoms, 2 k-points, 1,671 empty bands, 150 eV screening cutoff): 50 s on 16 vCPUs (AMD EPYC).", "Our DFT code, DD-RSH-CAM single point (18 atoms, 36 k-points): 3.0 min on 16 vCPUs (AMD EPYC).", "Our DFT code, DD-RSH-CAM's screened stand-in single point with band energies (18 atoms, 36 k-points, bands at 1 k-point): 2.1 min on 16 vCPUs (AMD EPYC).", "Our DFT code, r²SCAN single point (18 atoms, 24 k-points): 9 s on 4 vCPUs (Intel Xeon Platinum 8375C).", "Our DFT code, HSE06 single point with band energies (18 atoms, 36 k-points, bands at 1 k-point): 3.3 min on 16 vCPUs (AMD EPYC).", "Our DFT code, r²SCAN single point with band energies (18 atoms, 50 k-points, bands at 4 k-points): 17 s on 4 vCPUs (Intel Xeon 6975P-C).", "Our DFT code, r²SCAN DFPT Γ-point phonons, permittivity and Born charges with their ground state (18 atoms, 48 k-points, further k-points of its own for the field's response): 5.5 min on 4 vCPUs (Intel Xeon 6975P-C).", "pydefect, finite-size charge corrections, 29 runs: 2 to 3 s each on 4 vCPUs, summing to 72 s.", "Its runs, timed or not, include those on the perfect crystal, and the semilocal search for the defect's structures."]}}